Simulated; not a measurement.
{"formula": "SrPt2Ge2", "space_group": "P4/nmm", "property": "electric field gradients and quadrupole couplings", "method": {"name": "r²SCAN", "program": "dft", "known_error": "These runs use's own PAW data, which differ from the ground state's."}, "notes": ["The gradients are for atoms at rest. Vzz is the tensor's principal value of largest size. A coupling is the size of eQVzz/h, for the isotope's tabulated quadrupole moment Q (Stone, IAEA, INDC(NDS)-0833, 2021). A site's number counts its element's sites in the structure's order.", "Spin–orbit coupling is left out, which can move the gradients at and beside Pt. In our tests it moved some heavy elements' by next to nothing, and Bi's in Bi₂Se₃ by over half."], "caution": "Some of these results are doubtful; see the notes after them.", "structure": {"origin_choice": 2, "cell": {"a": 4.426, "c": 10.052}, "sites": [["Sr", "2c", 0.25, 0.25, 0.2533], ["Pt", "2a", 0.75, 0.25, 0], ["Pt", "2c", 0.25, 0.25, 0.6226], ["Ge", "2b", 0.75, 0.25, 0.5], ["Ge", "2c", 0.25, 0.25, 0.8751]], "relaxed_in": "r²SCAN", "starting_structure": "a calculated one from the Materials Cloud three-dimensional crystals database, as copied in the data set Massive Atomic Diversity"}, "values": {"sites": {"Sr": {"Vzz_1e21_V_per_m2": 0.96, "asymmetry": 0.0, "isotope": "87Sr", "quadrupole_coupling_size_MHz": 7.08, "highest_NQR_line_MHz": 1.18}, "Pt1": {"Vzz_1e21_V_per_m2": 10.3, "asymmetry": 0.0, "Vzz_axis": "along c"}, "Pt2": {"Vzz_1e21_V_per_m2": -3.1, "asymmetry": 0.0, "Vzz_axis": "along c (towards a neighbouring Ge)"}, "Ge1": {"Vzz_1e21_V_per_m2": -8.06, "asymmetry": 0.0, "isotope": "73Ge", "quadrupole_coupling_size_MHz": 38.2, "highest_NQR_line_MHz": 6.37}, "Ge2": {"Vzz_1e21_V_per_m2": -1.44, "asymmetry": 0.0, "isotope": "73Ge", "quadrupole_coupling_size_MHz": 6.81, "highest_NQR_line_MHz": 1.13}}}, "ground_state": {"method": "r²SCAN", "program": "dft", "energy_above_hull_meV_per_atom": 9, "magnetic_order": "none"}, "notes_on_the_results": {"notes": ["At Pt2, a coarser mesh of k-points changes the gradient by 17%.", "By Löwdin's projections in the DFT code, Pt1's d orbitals hold 9.03 electrons, and dxy + dx²−y² − (dxz + dyz)/2 − dz² is −0.06, with z along the axis of Vzz; Pt2's d orbitals hold 8.96 electrons, and dxy + dx²−y² − (dxz + dyz)/2 − dz² is −0.09, with z along the axis of Vzz. These counts move charge from anions to cations, so they compare only between sites with like neighbours, and to about 0.03 electron. A positive imbalance makes Vzz more positive, but uneven p orbitals, which aren't counted, often outweigh it.", "The gradient at Pt1 and Pt2 is what is left of large parts that cancel.", "At Sr, Ge1 and Ge2, a coarser mesh of k-points may change the gradient by up to a quarter, or by 0.04 × 10²¹ V/m² where it is small.", "We haven't compared a gradient at Pt1 and Pt2 with measurement, so the known error doesn't cover it.", "The remaining notes are on the crystal's structure and ground state.", "The crystal lies 9 meV per atom above another structure of this formula, one built by analogy with a form of CaPt₂Ge₂, in space group P2_1/c."]}, "run_times": {"this_property": ["r²SCAN single point with electric field gradients (10 atoms, 2,028 k-points): 95 s on 4 vCPUs (Intel Xeon).", "r²SCAN single point with electric field gradients on a coarser k-mesh as a check (10 atoms, 968 k-points): 46 s on 4 vCPUs (Intel Xeon).", "r²SCAN single point (10 atoms, 432 k-points): 14 s on 4 vCPUs (AMD EPYC).", "Together these used 10 vCPU-minutes."]}}